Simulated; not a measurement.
{"series": "interstitial H in a stack of amorphous La₂O₃ on amorphous SiO₂, by its depth at interface 1, amorphous La₂O₃ under amorphous SiO₂", "what_changes": "its depth, and with it the local bonds and strain, and the potential of any built-in field, which in a glass is an accident of this small cell", "about": "These values are gathered from the members' own records, and the series may have further members that aren't given here. A pair of members is compared in the methods that have both. The methods disagree on it if two put it in opposite orders, each by more than any stated margin, and it's otherwise too close to tell if one is within that margin. Signs are counted likewise. A percentage is null where the mean size is within the margin. Agreement between methods doesn't show that they're right.", "quantities": [{"quantity": "the formation energy of charge +1, in eV, with atoms exchanged with their elements and the Fermi level at the valence edge of amorphous La₂O₃", "methods_and_checks": ["Plane-wave PAW DFT, with waves that fade out about a cutoff of 510 eV and end at 561, the one k-point (¼, ¼, ¼) and 0.01 eV of Gaussian smearing. The meta-GGA r²SCAN and the screened hybrid HSE06 each relaxed all the atoms, at a fixed lattice. Each cell is a periodic stack of 200 to 350 atoms or so, and a charge's images are corrected for in a model of layered dielectrics. Each charge has the lowest form that a search found near that site with the charge kept at the defect. Where a level lies outside the stack's gap, one of its charges is only metastable, and may lie several eV over a form that gives its carrier to the bands. A layer's band edges are calculated apart, in the same functional on a k-mesh, and lined up by the potential at its inner atoms. They are the bulk material's, and lack a thin layer's confinement, though a monolayer's are those of the lone sheet. A crystal's have r²SCAN's shift from spin–orbit coupling, which nothing else has, and a glass's lie in the tails of its bands. Against 10 measured levels of dangling bonds at Si and SiC under SiO₂, HSE06 was 0.58 eV off on average (28% of the gap). That failed our check, as it did no better between like cases than predicting no change. On Si its +1/0 levels were on average 0.31 eV too low (28%), and its 0/−1 levels 0.13 eV too high (12%). On SiC those of a C adatom over a second-layer C, which may not be the measured centre, were 2.01 eV too high (62%). Against 46 measured levels of main-group defects in bulk crystals, placed in the middle of such stacks' channels, HSE06 gave a value for 43, and was 0.13 eV off on average (7% of the gap). That missed our marks, but beat predicting no change between like cases. Against 24 measured levels of transition metals placed likewise, HSE06 was 0.18 eV off on average (13% of the gap). That passed our check. Against 9 measured levels in insulators, which are less surely assigned, HSE06 gave a value for 7, and was 0.54 eV off on average (8% of the insulator's calculated gap), mostly too low. That missed our marks, but beat predicting no change between like cases. Against 36 measured valence offsets at insulators, HSE06 was 0.73 eV off on average (36% of their size), mostly too low. That missed our marks, but beat predicting no change between like cases. HSE06's isotropic hyperfine couplings were a median of 22% from 9 measured ones. That missed our marks, but beat predicting no change between like cases."], "members": [{"member": "5.3 Å into the amorphous La₂O₃ from interface 2, amorphous La₂O₃ over amorphous SiO₂ (started beside O158)", "note": "In HSE06's charge 0 the H is no atom or hydride, but still a proton on an anion, and each electron beyond charge +1 lies on the stack's own atoms beside it. In a cell of twice the area, charge −1 relaxed to other bonds, which is part of its change there. In HSE06's charge +1 the atoms that have moved or rebonded reach nearly or right across the cell, so that form may need its own periodic images. ", "HSE06": -3.36, "HISS": -3.97, "r²SCAN": -2.64}, {"member": "4.0 Å into the amorphous La₂O₃ from interface 1, amorphous La₂O₃ under amorphous SiO₂ (started beside O64)", "note": "In HSE06 these atoms have left their sites in the clean stack, by up to 1.9 Å: in charge −1, O89. The energies and levels of such a charge include that rearrangement. In HSE06's charge 0 the H is no atom or hydride, but still a proton on an anion, and each electron beyond charge +1 lies on the stack's own atoms beside it. In a cell of twice the area, charge 0 didn't stay at the defect or gave no result, so it may be bound only by the small cell.", "HSE06": -3.35, "HISS": -3.94}, {"member": "4.0 Å into the amorphous La₂O₃ from interface 1, amorphous La₂O₃ under amorphous SiO₂ (started beside O126)", "note": "In charge 0 the atoms ended in different forms in HSE06 and r²SCAN, so part of their difference is one of structure. In HSE06's charge 0 the H is no atom or hydride, but still a proton on an anion, and each electron beyond charge +1 lies on the stack's own atoms beside it. In HSE06's charge +2 the atoms that have moved or rebonded reach nearly or right across the cell, so that form may need its own periodic images. In a cell of twice the area, charge 0 didn't stay at the defect or gave no result, so it may be bound only by the small cell.", "HSE06": -3.35, "HISS": -3.94, "r²SCAN": -2.61}, {"member": "3.3 Å into the amorphous La₂O₃ from interface 1, amorphous La₂O₃ under amorphous SiO₂ (started beside O62)", "note": "In HSE06's charge 0 the H is no atom or hydride, but still a proton on an anion, and each electron beyond charge +1 lies on the stack's own atoms beside it. In a cell of twice the area, charge −1 relaxed to other bonds, which is part of its change there.", "HSE06": -3.16, "HISS": -3.72, "r²SCAN": -2.36}, {"member": "3.3 Å into the amorphous La₂O₃ from interface 1, amorphous La₂O₃ under amorphous SiO₂ (started beside O42)", "note": "In HSE06's charge 0 the H is no atom or hydride, but still a proton on an anion, and each electron beyond charge +1 lies on the stack's own atoms beside it.", "HSE06": -3.04, "HISS": -3.6, "r²SCAN": -2.31}, {"member": "0.6 Å into the amorphous La₂O₃ from interface 1, amorphous La₂O₃ under amorphous SiO₂ (started beside O45)", "note": "In HSE06's charge 0 the H is no atom or hydride, but still a proton on an anion, and each electron beyond charge +1 lies on the stack's own atoms beside it. In a cell of twice the area, charge −1 relaxed to other bonds, which is part of its change there.", "HSE06": -3.0, "HISS": -3.56, "r²SCAN": -2.16}, {"member": "3.3 Å into the amorphous SiO₂ from interface 1, amorphous La₂O₃ under amorphous SiO₂ (started beside O38)", "note": "In HSE06's charge −1 the stack has rebonded well beyond the defect, and an atom over 5 Å away has moved by over 1 Å. Its energy and levels include that rearrangement. In HSE06's charge −1 the atoms that have moved or rebonded reach nearly or right across the cell, so that form may need its own periodic images. ", "HSE06": -1.42, "HISS": -1.85, "r²SCAN": -0.65}, {"member": "5.8 Å into the amorphous SiO₂ from interface 1, amorphous La₂O₃ under amorphous SiO₂ (started beside O179)", "note": "In charge 0 the atoms ended in different forms in HSE06 and r²SCAN, so part of their difference is one of structure. A cell of twice the area moves HSE06's energy of charge +1 by +0.18 eV, so the values aren't converged to better than that.", "HSE06": -2.12, "r²SCAN": -1.36}]}, {"quantity": "the level +1/0, in eV over the valence edge of amorphous La₂O₃", "methods_and_checks": ["Plane-wave PAW DFT, with waves that fade out about a cutoff of 510 eV and end at 561, the one k-point (¼, ¼, ¼) and 0.01 eV of Gaussian smearing. The meta-GGA r²SCAN and the screened hybrid HSE06 each relaxed all the atoms, at a fixed lattice. Each cell is a periodic stack of 200 to 350 atoms or so, and a charge's images are corrected for in a model of layered dielectrics. Each charge has the lowest form that a search found near that site with the charge kept at the defect. Where a level lies outside the stack's gap, one of its charges is only metastable, and may lie several eV over a form that gives its carrier to the bands. A layer's band edges are calculated apart, in the same functional on a k-mesh, and lined up by the potential at its inner atoms. They are the bulk material's, and lack a thin layer's confinement, though a monolayer's are those of the lone sheet. A crystal's have r²SCAN's shift from spin–orbit coupling, which nothing else has, and a glass's lie in the tails of its bands. Against 10 measured levels of dangling bonds at Si and SiC under SiO₂, HSE06 was 0.58 eV off on average (28% of the gap). That failed our check, as it did no better between like cases than predicting no change. On Si its +1/0 levels were on average 0.31 eV too low (28%), and its 0/−1 levels 0.13 eV too high (12%). On SiC those of a C adatom over a second-layer C, which may not be the measured centre, were 2.01 eV too high (62%). Against 46 measured levels of main-group defects in bulk crystals, placed in the middle of such stacks' channels, HSE06 gave a value for 43, and was 0.13 eV off on average (7% of the gap). That missed our marks, but beat predicting no change between like cases. Against 24 measured levels of transition metals placed likewise, HSE06 was 0.18 eV off on average (13% of the gap). That passed our check. Against 9 measured levels in insulators, which are less surely assigned, HSE06 gave a value for 7, and was 0.54 eV off on average (8% of the insulator's calculated gap), mostly too low. That missed our marks, but beat predicting no change between like cases. Against 36 measured valence offsets at insulators, HSE06 was 0.73 eV off on average (36% of their size), mostly too low. That missed our marks, but beat predicting no change between like cases. HSE06's isotropic hyperfine couplings were a median of 22% from 9 measured ones. That missed our marks, but beat predicting no change between like cases."], "members": [{"member": "in charge +1, 5.3 Å into the amorphous La₂O₃ from interface 2, amorphous La₂O₃ over amorphous SiO₂; in charge 0, 5.5 Å into the amorphous La₂O₃ from interface 1, amorphous La₂O₃ under amorphous SiO₂ (started beside O158)", "note": "In HSE06 these two charges are never the lowest together. In HSE06's charge 0 the H is no atom or hydride, but still a proton on an anion, and each electron beyond charge +1 lies on the stack's own atoms beside it. In a cell of twice the area, charge −1 relaxed to other bonds, which is part of its change there. In HSE06's charge +1 the atoms that have moved or rebonded reach nearly or right across the cell, so that form may need its own periodic images. ", "HSE06": 4.47, "HISS": 5.07, "TASK": 3.93, "r²SCAN": 3.69}, {"member": "in charge +1, 4.0 Å into the amorphous La₂O₃ from interface 1, amorphous La₂O₃ under amorphous SiO₂; in charge 0, 4.0 Å into the amorphous La₂O₃ from interface 1, amorphous La₂O₃ under amorphous SiO₂ (started beside O126)", "note": "In HSE06 these two charges are never the lowest together. In charge 0 the atoms ended in different forms in HSE06 and r²SCAN, so part of their difference is one of structure. In HSE06's charge 0 the H is no atom or hydride, but still a proton on an anion, and each electron beyond charge +1 lies on the stack's own atoms beside it. In HSE06's charge +2 the atoms that have moved or rebonded reach nearly or right across the cell, so that form may need its own periodic images. In a cell of twice the area, charge 0 didn't stay at the defect or gave no result, so it may be bound only by the small cell.", "HSE06": 4.12, "HISS": 4.65, "TASK": 3.84, "r²SCAN": 3.35}, {"member": "in charge +1, 4.0 Å into the amorphous La₂O₃ from interface 1, amorphous La₂O₃ under amorphous SiO₂; in charge 0, 4.0 Å into the amorphous La₂O₃ from interface 1, amorphous La₂O₃ under amorphous SiO₂ (started beside O64)", "note": "In HSE06 these two charges are never the lowest together. In HSE06 these atoms have left their sites in the clean stack, by up to 1.9 Å: in charge −1, O89. The energies and levels of such a charge include that rearrangement. In HSE06's charge 0 the H is no atom or hydride, but still a proton on an anion, and each electron beyond charge +1 lies on the stack's own atoms beside it. In a cell of twice the area, charge 0 didn't stay at the defect or gave no result, so it may be bound only by the small cell.", "HSE06": 4.12, "HISS": 4.65, "TASK": 3.83, "r²SCAN": 3.36}, {"member": "in charge +1, 3.3 Å into the amorphous La₂O₃ from interface 1, amorphous La₂O₃ under amorphous SiO₂; in charge 0, 3.1 Å into the amorphous La₂O₃ from interface 1, amorphous La₂O₃ under amorphous SiO₂ (started beside O42)", "note": "In HSE06 these two charges are never the lowest together. In HSE06's charge 0 the H is no atom or hydride, but still a proton on an anion, and each electron beyond charge +1 lies on the stack's own atoms beside it.", "HSE06": 4.05, "HISS": 4.58, "TASK": 3.83, "r²SCAN": 3.3}, {"member": "in charge +1, 3.3 Å into the amorphous La₂O₃ from interface 1, amorphous La₂O₃ under amorphous SiO₂; in charge 0, 2.8 Å into the amorphous La₂O₃ from interface 1, amorphous La₂O₃ under amorphous SiO₂ (started beside O62)", "note": "In HSE06 these two charges are never the lowest together. In HSE06's charge 0 the H is no atom or hydride, but still a proton on an anion, and each electron beyond charge +1 lies on the stack's own atoms beside it. In a cell of twice the area, charge −1 relaxed to other bonds, which is part of its change there.", "HSE06": 4.13, "HISS": 4.66, "TASK": 3.76, "r²SCAN": 3.33}, {"member": "in charge +1, 0.6 Å into the amorphous La₂O₃ from interface 1, amorphous La₂O₃ under amorphous SiO₂; in charge 0, 1.6 Å into the amorphous La₂O₃ from interface 1, amorphous La₂O₃ under amorphous SiO₂ (started beside O45)", "note": "In HSE06 these two charges are never the lowest together. In HSE06's charge 0 the H is no atom or hydride, but still a proton on an anion, and each electron beyond charge +1 lies on the stack's own atoms beside it. In a cell of twice the area, charge −1 relaxed to other bonds, which is part of its change there.", "HSE06": 4.92, "HISS": 5.48, "TASK": 4.56, "r²SCAN": 3.98}, {"member": "in charge +1, 3.3 Å into the amorphous SiO₂ from interface 1, amorphous La₂O₃ under amorphous SiO₂; in charge 0, 2.4 Å into the amorphous SiO₂ from interface 1, amorphous La₂O₃ under amorphous SiO₂ (started beside O38)", "note": "In HSE06 these two charges are never the lowest together. In HSE06's charge −1 the stack has rebonded well beyond the defect, and an atom over 5 Å away has moved by over 1 Å. Its energy and levels include that rearrangement. In HSE06's charge −1 the atoms that have moved or rebonded reach nearly or right across the cell, so that form may need its own periodic images. ", "HSE06": 3.74, "HISS": 4.15, "TASK": 3.28, "r²SCAN": 2.88}, {"member": "in charge +1, 5.8 Å into the amorphous SiO₂ from interface 1, amorphous La₂O₃ under amorphous SiO₂; in charge 0, 4.2 Å into the amorphous SiO₂ from interface 1, amorphous La₂O₃ under amorphous SiO₂ (started beside O179)", "note": "In HSE06 these two charges are never the lowest together. In charge 0 the atoms ended in different forms in HSE06 and r²SCAN, so part of their difference is one of structure. A cell of twice the area moves HSE06's energy of charge +1 by +0.18 eV, so the values aren't converged to better than that.", "HSE06": 4.38, "HISS": 4.86, "TASK": 3.53, "r²SCAN": 3.64}], "agreement": {"margin": 0.05, "HISS against HSE06": {"on_each_member's_sign": {"agree": 8, "disagree": 0}, "on_each_pair's_order": {"agree": 25, "disagree": 0, "too_close_to_tell": 3}, "mean_difference": 0.521, "mean_absolute_difference_as_percent_of_the_mean_size": 12.3, "mean_absolute_difference_in_changes_between_members_as_percent_of_their_mean_size": 15.5}, "TASK against HSE06": {"on_each_member's_sign": {"agree": 8, "disagree": 0}, "on_each_pair's_order": {"agree": 18, "disagree": 5, "too_close_to_tell": 5}, "mean_difference": -0.421, "mean_absolute_difference_as_percent_of_the_mean_size": 9.9, "mean_absolute_difference_in_changes_between_members_as_percent_of_their_mean_size": 55.9}, "r²SCAN against HSE06": {"on_each_member's_sign": {"agree": 8, "disagree": 0}, "on_each_pair's_order": {"agree": 22, "disagree": 0, "too_close_to_tell": 6}, "mean_difference": -0.8, "mean_absolute_difference_as_percent_of_the_mean_size": 18.9, "mean_absolute_difference_in_changes_between_members_as_percent_of_their_mean_size": 18.7}}}, {"quantity": "the level +1/−1, in eV over the valence edge of amorphous La₂O₃", "methods_and_checks": ["Plane-wave PAW DFT, with waves that fade out about a cutoff of 510 eV and end at 561, the one k-point (¼, ¼, ¼) and 0.01 eV of Gaussian smearing. The meta-GGA r²SCAN and the screened hybrid HSE06 each relaxed all the atoms, at a fixed lattice. Each cell is a periodic stack of 200 to 350 atoms or so, and a charge's images are corrected for in a model of layered dielectrics. Each charge has the lowest form that a search found near that site with the charge kept at the defect. Where a level lies outside the stack's gap, one of its charges is only metastable, and may lie several eV over a form that gives its carrier to the bands. A layer's band edges are calculated apart, in the same functional on a k-mesh, and lined up by the potential at its inner atoms. They are the bulk material's, and lack a thin layer's confinement, though a monolayer's are those of the lone sheet. A crystal's have r²SCAN's shift from spin–orbit coupling, which nothing else has, and a glass's lie in the tails of its bands. Against 10 measured levels of dangling bonds at Si and SiC under SiO₂, HSE06 was 0.58 eV off on average (28% of the gap). That failed our check, as it did no better between like cases than predicting no change. On Si its +1/0 levels were on average 0.31 eV too low (28%), and its 0/−1 levels 0.13 eV too high (12%). On SiC those of a C adatom over a second-layer C, which may not be the measured centre, were 2.01 eV too high (62%). Against 46 measured levels of main-group defects in bulk crystals, placed in the middle of such stacks' channels, HSE06 gave a value for 43, and was 0.13 eV off on average (7% of the gap). That missed our marks, but beat predicting no change between like cases. Against 24 measured levels of transition metals placed likewise, HSE06 was 0.18 eV off on average (13% of the gap). That passed our check. Against 9 measured levels in insulators, which are less surely assigned, HSE06 gave a value for 7, and was 0.54 eV off on average (8% of the insulator's calculated gap), mostly too low. That missed our marks, but beat predicting no change between like cases. Against 36 measured valence offsets at insulators, HSE06 was 0.73 eV off on average (36% of their size), mostly too low. That missed our marks, but beat predicting no change between like cases. HSE06's isotropic hyperfine couplings were a median of 22% from 9 measured ones. That missed our marks, but beat predicting no change between like cases."], "members": [{"member": "in charge +1, 5.3 Å into the amorphous La₂O₃ from interface 2, amorphous La₂O₃ over amorphous SiO₂; in charge −1, 4.1 Å into the amorphous La₂O₃ from interface 1, amorphous La₂O₃ under amorphous SiO₂ (started beside O158)", "note": "In HSE06's charge 0 the H is no atom or hydride, but still a proton on an anion, and each electron beyond charge +1 lies on the stack's own atoms beside it. In a cell of twice the area, charge −1 relaxed to other bonds, which is part of its change there. In HSE06's charge +1 the atoms that have moved or rebonded reach nearly or right across the cell, so that form may need its own periodic images. ", "HSE06": 3.31, "HISS": 3.85, "TASK": 2.59, "r²SCAN": 2.54}, {"member": "in charge +1, 4.0 Å into the amorphous La₂O₃ from interface 1, amorphous La₂O₃ under amorphous SiO₂; in charge −1, 4.3 Å into the amorphous La₂O₃ from interface 1, amorphous La₂O₃ under amorphous SiO₂ (started beside O64)", "note": "In HSE06 these atoms have left their sites in the clean stack, by up to 1.9 Å: in charge −1, O89. The energies and levels of such a charge include that rearrangement. In HSE06's charge 0 the H is no atom or hydride, but still a proton on an anion, and each electron beyond charge +1 lies on the stack's own atoms beside it. In a cell of twice the area, charge 0 didn't stay at the defect or gave no result, so it may be bound only by the small cell.", "HSE06": 3.36, "HISS": 3.89, "TASK": 2.73}, {"member": "in charge +1, 3.3 Å into the amorphous La₂O₃ from interface 1, amorphous La₂O₃ under amorphous SiO₂; in charge −1, 4.1 Å into the amorphous La₂O₃ from interface 1, amorphous La₂O₃ under amorphous SiO₂ (started beside O62)", "note": "In HSE06's charge 0 the H is no atom or hydride, but still a proton on an anion, and each electron beyond charge +1 lies on the stack's own atoms beside it. In a cell of twice the area, charge −1 relaxed to other bonds, which is part of its change there.", "HSE06": 3.24, "HISS": 3.75, "TASK": 2.51, "r²SCAN": 2.42}, {"member": "in charge +1, 4.0 Å into the amorphous La₂O₃ from interface 1, amorphous La₂O₃ under amorphous SiO₂; in charge −1, 2.4 Å into the amorphous La₂O₃ from interface 1, amorphous La₂O₃ under amorphous SiO₂ (started beside O126)", "note": "In charge 0 the atoms ended in different forms in HSE06 and r²SCAN, so part of their difference is one of structure. In HSE06's charge 0 the H is no atom or hydride, but still a proton on an anion, and each electron beyond charge +1 lies on the stack's own atoms beside it. In HSE06's charge +2 the atoms that have moved or rebonded reach nearly or right across the cell, so that form may need its own periodic images. In a cell of twice the area, charge 0 didn't stay at the defect or gave no result, so it may be bound only by the small cell.", "HSE06": 3.23, "HISS": 3.75, "TASK": 2.65, "r²SCAN": 2.46}, {"member": "in charge +1, 3.3 Å into the amorphous La₂O₃ from interface 1, amorphous La₂O₃ under amorphous SiO₂; in charge −1, 2.2 Å into the amorphous La₂O₃ from interface 1, amorphous La₂O₃ under amorphous SiO₂ (started beside O42)", "note": "In HSE06's charge 0 the H is no atom or hydride, but still a proton on an anion, and each electron beyond charge +1 lies on the stack's own atoms beside it.", "HSE06": 3.33, "HISS": 3.85, "TASK": 2.71, "r²SCAN": 2.57}, {"member": "in charge +1, 0.6 Å into the amorphous La₂O₃ from interface 1, amorphous La₂O₃ under amorphous SiO₂; in charge −1, 0.5 Å into the amorphous La₂O₃ from interface 1, amorphous La₂O₃ under amorphous SiO₂ (started beside O45)", "note": "In HSE06's charge 0 the H is no atom or hydride, but still a proton on an anion, and each electron beyond charge +1 lies on the stack's own atoms beside it. In a cell of twice the area, charge −1 relaxed to other bonds, which is part of its change there.", "HSE06": 3.33, "HISS": 3.85, "TASK": 2.81, "r²SCAN": 2.54}, {"member": "in charge +1, 3.3 Å into the amorphous SiO₂ from interface 1, amorphous La₂O₃ under amorphous SiO₂; in charge −1, 2.9 Å into the amorphous SiO₂ from interface 1, amorphous La₂O₃ under amorphous SiO₂ (started beside O38)", "note": "In HSE06's charge −1 the stack has rebonded well beyond the defect, and an atom over 5 Å away has moved by over 1 Å. Its energy and levels include that rearrangement. In HSE06's charge −1 the atoms that have moved or rebonded reach nearly or right across the cell, so that form may need its own periodic images. ", "HSE06": 2.68, "HISS": 3.15, "TASK": 2.39, "r²SCAN": 1.94}, {"member": "in charge +1, 5.8 Å into the amorphous SiO₂ from interface 1, amorphous La₂O₃ under amorphous SiO₂; in charge −1, 5.5 Å into the amorphous SiO₂ from interface 2, amorphous La₂O₃ over amorphous SiO₂ (started beside O179)", "note": "In charge 0 the atoms ended in different forms in HSE06 and r²SCAN, so part of their difference is one of structure. A cell of twice the area moves HSE06's energy of charge +1 by +0.18 eV, so the values aren't converged to better than that.", "HSE06": 3.19, "HISS": 3.69, "TASK": 2.63, "r²SCAN": 2.43}]}, {"quantity": "the formation energy of charge 0, in eV, with atoms exchanged with their elements", "methods_and_checks": ["Plane-wave PAW DFT, with waves that fade out about a cutoff of 510 eV and end at 561, the one k-point (¼, ¼, ¼) and 0.01 eV of Gaussian smearing. The meta-GGA r²SCAN and the screened hybrid HSE06 each relaxed all the atoms, at a fixed lattice. Each cell is a periodic stack of 200 to 350 atoms or so, and a charge's images are corrected for in a model of layered dielectrics. Each charge has the lowest form that a search found near that site with the charge kept at the defect. Where a level lies outside the stack's gap, one of its charges is only metastable, and may lie several eV over a form that gives its carrier to the bands. A layer's band edges are calculated apart, in the same functional on a k-mesh, and lined up by the potential at its inner atoms. They are the bulk material's, and lack a thin layer's confinement, though a monolayer's are those of the lone sheet. A crystal's have r²SCAN's shift from spin–orbit coupling, which nothing else has, and a glass's lie in the tails of its bands. Against 10 measured levels of dangling bonds at Si and SiC under SiO₂, HSE06 was 0.58 eV off on average (28% of the gap). That failed our check, as it did no better between like cases than predicting no change. On Si its +1/0 levels were on average 0.31 eV too low (28%), and its 0/−1 levels 0.13 eV too high (12%). On SiC those of a C adatom over a second-layer C, which may not be the measured centre, were 2.01 eV too high (62%). Against 46 measured levels of main-group defects in bulk crystals, placed in the middle of such stacks' channels, HSE06 gave a value for 43, and was 0.13 eV off on average (7% of the gap). That missed our marks, but beat predicting no change between like cases. Against 24 measured levels of transition metals placed likewise, HSE06 was 0.18 eV off on average (13% of the gap). That passed our check. Against 9 measured levels in insulators, which are less surely assigned, HSE06 gave a value for 7, and was 0.54 eV off on average (8% of the insulator's calculated gap), mostly too low. That missed our marks, but beat predicting no change between like cases. Against 36 measured valence offsets at insulators, HSE06 was 0.73 eV off on average (36% of their size), mostly too low. That missed our marks, but beat predicting no change between like cases. HSE06's isotropic hyperfine couplings were a median of 22% from 9 measured ones. That missed our marks, but beat predicting no change between like cases."], "members": [{"member": "5.5 Å into the amorphous La₂O₃ from interface 1, amorphous La₂O₃ under amorphous SiO₂ (started beside O158)", "note": "In HSE06's charge 0 the H is no atom or hydride, but still a proton on an anion, and each electron beyond charge +1 lies on the stack's own atoms beside it. In a cell of twice the area, charge −1 relaxed to other bonds, which is part of its change there. In HSE06's charge +1 the atoms that have moved or rebonded reach nearly or right across the cell, so that form may need its own periodic images. ", "HSE06": 1.11, "HISS": 1.1, "r²SCAN": 1.05}, {"member": "4.0 Å into the amorphous La₂O₃ from interface 1, amorphous La₂O₃ under amorphous SiO₂ (started beside O126)", "note": "In charge 0 the atoms ended in different forms in HSE06 and r²SCAN, so part of their difference is one of structure. In HSE06's charge 0 the H is no atom or hydride, but still a proton on an anion, and each electron beyond charge +1 lies on the stack's own atoms beside it. In HSE06's charge +2 the atoms that have moved or rebonded reach nearly or right across the cell, so that form may need its own periodic images. In a cell of twice the area, charge 0 didn't stay at the defect or gave no result, so it may be bound only by the small cell.", "HSE06": 0.77, "HISS": 0.71, "r²SCAN": 0.75}, {"member": "4.0 Å into the amorphous La₂O₃ from interface 1, amorphous La₂O₃ under amorphous SiO₂ (started beside O64)", "note": "In HSE06 these atoms have left their sites in the clean stack, by up to 1.9 Å: in charge −1, O89. The energies and levels of such a charge include that rearrangement. In HSE06's charge 0 the H is no atom or hydride, but still a proton on an anion, and each electron beyond charge +1 lies on the stack's own atoms beside it. In a cell of twice the area, charge 0 didn't stay at the defect or gave no result, so it may be bound only by the small cell.", "HSE06": 0.77, "HISS": 0.71, "r²SCAN": 0.76}, {"member": "3.1 Å into the amorphous La₂O₃ from interface 1, amorphous La₂O₃ under amorphous SiO₂ (started beside O42)", "note": "In HSE06's charge 0 the H is no atom or hydride, but still a proton on an anion, and each electron beyond charge +1 lies on the stack's own atoms beside it.", "HSE06": 1.01, "HISS": 0.98, "r²SCAN": 0.99}, {"member": "2.8 Å into the amorphous La₂O₃ from interface 1, amorphous La₂O₃ under amorphous SiO₂ (started beside O62)", "note": "In HSE06's charge 0 the H is no atom or hydride, but still a proton on an anion, and each electron beyond charge +1 lies on the stack's own atoms beside it. In a cell of twice the area, charge −1 relaxed to other bonds, which is part of its change there.", "HSE06": 0.97, "HISS": 0.94, "r²SCAN": 0.97}, {"member": "1.6 Å into the amorphous La₂O₃ from interface 1, amorphous La₂O₃ under amorphous SiO₂ (started beside O45)", "note": "In HSE06's charge 0 the H is no atom or hydride, but still a proton on an anion, and each electron beyond charge +1 lies on the stack's own atoms beside it. In a cell of twice the area, charge −1 relaxed to other bonds, which is part of its change there.", "HSE06": 1.92, "HISS": 1.93, "r²SCAN": 1.83}, {"member": "2.4 Å into the amorphous SiO₂ from interface 1, amorphous La₂O₃ under amorphous SiO₂ (started beside O38)", "note": "In HSE06's charge −1 the stack has rebonded well beyond the defect, and an atom over 5 Å away has moved by over 1 Å. Its energy and levels include that rearrangement. In HSE06's charge −1 the atoms that have moved or rebonded reach nearly or right across the cell, so that form may need its own periodic images. ", "HSE06": 2.32, "HISS": 2.3, "r²SCAN": 2.22}, {"member": "4.2 Å into the amorphous SiO₂ from interface 1, amorphous La₂O₃ under amorphous SiO₂ (started beside O179)", "note": "In charge 0 the atoms ended in different forms in HSE06 and r²SCAN, so part of their difference is one of structure. A cell of twice the area moves HSE06's energy of charge +1 by +0.18 eV, so the values aren't converged to better than that.", "HSE06": 2.26, "HISS": 2.26, "r²SCAN": 2.28}], "agreement": {"margin": 0.05, "all methods": {"on_each_member's_sign": {"agree": 8, "disagree": 0}, "on_each_pair's_order": {"agree": 25, "disagree": 1, "too_close_to_tell": 2}}, "HISS against HSE06": {"on_each_member's_sign": {"agree": 8, "disagree": 0}, "on_each_pair's_order": {"agree": 25, "disagree": 0, "too_close_to_tell": 3}, "mean_difference": -0.025, "mean_absolute_difference_as_percent_of_the_mean_size": 2.0, "mean_absolute_difference_in_changes_between_members_as_percent_of_their_mean_size": 4.0}, "r²SCAN against HSE06": {"on_each_member's_sign": {"agree": 8, "disagree": 0}, "on_each_pair's_order": {"agree": 25, "disagree": 1, "too_close_to_tell": 2}, "mean_difference": -0.035, "mean_absolute_difference_as_percent_of_the_mean_size": 2.9, "mean_absolute_difference_in_changes_between_members_as_percent_of_their_mean_size": 6.8}}}, {"quantity": "the level 0/−1, in eV over the valence edge of amorphous La₂O₃", "methods_and_checks": ["Plane-wave PAW DFT, with waves that fade out about a cutoff of 510 eV and end at 561, the one k-point (¼, ¼, ¼) and 0.01 eV of Gaussian smearing. The meta-GGA r²SCAN and the screened hybrid HSE06 each relaxed all the atoms, at a fixed lattice. Each cell is a periodic stack of 200 to 350 atoms or so, and a charge's images are corrected for in a model of layered dielectrics. Each charge has the lowest form that a search found near that site with the charge kept at the defect. Where a level lies outside the stack's gap, one of its charges is only metastable, and may lie several eV over a form that gives its carrier to the bands. A layer's band edges are calculated apart, in the same functional on a k-mesh, and lined up by the potential at its inner atoms. They are the bulk material's, and lack a thin layer's confinement, though a monolayer's are those of the lone sheet. A crystal's have r²SCAN's shift from spin–orbit coupling, which nothing else has, and a glass's lie in the tails of its bands. Against 10 measured levels of dangling bonds at Si and SiC under SiO₂, HSE06 was 0.58 eV off on average (28% of the gap). That failed our check, as it did no better between like cases than predicting no change. On Si its +1/0 levels were on average 0.31 eV too low (28%), and its 0/−1 levels 0.13 eV too high (12%). On SiC those of a C adatom over a second-layer C, which may not be the measured centre, were 2.01 eV too high (62%). Against 46 measured levels of main-group defects in bulk crystals, placed in the middle of such stacks' channels, HSE06 gave a value for 43, and was 0.13 eV off on average (7% of the gap). That missed our marks, but beat predicting no change between like cases. Against 24 measured levels of transition metals placed likewise, HSE06 was 0.18 eV off on average (13% of the gap). That passed our check. Against 9 measured levels in insulators, which are less surely assigned, HSE06 gave a value for 7, and was 0.54 eV off on average (8% of the insulator's calculated gap), mostly too low. That missed our marks, but beat predicting no change between like cases. Against 36 measured valence offsets at insulators, HSE06 was 0.73 eV off on average (36% of their size), mostly too low. That missed our marks, but beat predicting no change between like cases. HSE06's isotropic hyperfine couplings were a median of 22% from 9 measured ones. That missed our marks, but beat predicting no change between like cases."], "members": [{"member": "in charge 0, 5.5 Å into the amorphous La₂O₃ from interface 1, amorphous La₂O₃ under amorphous SiO₂; in charge −1, 4.1 Å into the amorphous La₂O₃ from interface 1, amorphous La₂O₃ under amorphous SiO₂ (started beside O158)", "note": "In HSE06 these two charges are never the lowest together. In HSE06's charge 0 the H is no atom or hydride, but still a proton on an anion, and each electron beyond charge +1 lies on the stack's own atoms beside it. In a cell of twice the area, charge −1 relaxed to other bonds, which is part of its change there. In HSE06's charge +1 the atoms that have moved or rebonded reach nearly or right across the cell, so that form may need its own periodic images. ", "HSE06": 2.15, "HISS": 2.63, "TASK": 1.26, "r²SCAN": 1.39}, {"member": "in charge 0, 4.0 Å into the amorphous La₂O₃ from interface 1, amorphous La₂O₃ under amorphous SiO₂; in charge −1, 4.3 Å into the amorphous La₂O₃ from interface 1, amorphous La₂O₃ under amorphous SiO₂ (started beside O64)", "note": "In HSE06 these two charges are never the lowest together. In HSE06 these atoms have left their sites in the clean stack, by up to 1.9 Å: in charge −1, O89. The energies and levels of such a charge include that rearrangement. In HSE06's charge 0 the H is no atom or hydride, but still a proton on an anion, and each electron beyond charge +1 lies on the stack's own atoms beside it. In a cell of twice the area, charge 0 didn't stay at the defect or gave no result, so it may be bound only by the small cell.", "HISS": 3.12, "TASK": 1.63}, {"member": "in charge 0, 2.8 Å into the amorphous La₂O₃ from interface 1, amorphous La₂O₃ under amorphous SiO₂; in charge −1, 4.1 Å into the amorphous La₂O₃ from interface 1, amorphous La₂O₃ under amorphous SiO₂ (started beside O62)", "note": "In HSE06 these two charges are never the lowest together. In HSE06's charge 0 the H is no atom or hydride, but still a proton on an anion, and each electron beyond charge +1 lies on the stack's own atoms beside it. In a cell of twice the area, charge −1 relaxed to other bonds, which is part of its change there.", "HSE06": 2.34, "HISS": 2.84, "TASK": 1.25, "r²SCAN": 1.51}, {"member": "in charge 0, 4.0 Å into the amorphous La₂O₃ from interface 1, amorphous La₂O₃ under amorphous SiO₂; in charge −1, 2.4 Å into the amorphous La₂O₃ from interface 1, amorphous La₂O₃ under amorphous SiO₂ (started beside O126)", "note": "In HSE06 these two charges are never the lowest together. In charge 0 the atoms ended in different forms in HSE06 and r²SCAN, so part of their difference is one of structure. In HSE06's charge 0 the H is no atom or hydride, but still a proton on an anion, and each electron beyond charge +1 lies on the stack's own atoms beside it. In HSE06's charge +2 the atoms that have moved or rebonded reach nearly or right across the cell, so that form may need its own periodic images. In a cell of twice the area, charge 0 didn't stay at the defect or gave no result, so it may be bound only by the small cell.", "HSE06": 2.34, "HISS": 2.85, "TASK": 1.46, "r²SCAN": 1.57}, {"member": "in charge 0, 3.1 Å into the amorphous La₂O₃ from interface 1, amorphous La₂O₃ under amorphous SiO₂; in charge −1, 2.2 Å into the amorphous La₂O₃ from interface 1, amorphous La₂O₃ under amorphous SiO₂ (started beside O42)", "note": "In HSE06 these two charges are never the lowest together. In HSE06's charge 0 the H is no atom or hydride, but still a proton on an anion, and each electron beyond charge +1 lies on the stack's own atoms beside it.", "HSE06": 2.62, "TASK": 1.58}, {"member": "in charge 0, 1.6 Å into the amorphous La₂O₃ from interface 1, amorphous La₂O₃ under amorphous SiO₂; in charge −1, 0.5 Å into the amorphous La₂O₃ from interface 1, amorphous La₂O₃ under amorphous SiO₂ (started beside O45)", "note": "In HSE06 these two charges are never the lowest together. In HSE06's charge 0 the H is no atom or hydride, but still a proton on an anion, and each electron beyond charge +1 lies on the stack's own atoms beside it. In a cell of twice the area, charge −1 relaxed to other bonds, which is part of its change there.", "HSE06": 1.74, "HISS": 2.21, "TASK": 1.07, "r²SCAN": 1.1}, {"member": "in charge 0, 2.4 Å into the amorphous SiO₂ from interface 1, amorphous La₂O₃ under amorphous SiO₂; in charge −1, 2.9 Å into the amorphous SiO₂ from interface 1, amorphous La₂O₃ under amorphous SiO₂ (started beside O38)", "note": "In HSE06 these two charges are never the lowest together. In HSE06's charge −1 the stack has rebonded well beyond the defect, and an atom over 5 Å away has moved by over 1 Å. Its energy and levels include that rearrangement. In HSE06's charge −1 the atoms that have moved or rebonded reach nearly or right across the cell, so that form may need its own periodic images. ", "HSE06": 1.62, "HISS": 2.15, "TASK": 1.51, "r²SCAN": 1.01}, {"member": "in charge 0, 4.2 Å into the amorphous SiO₂ from interface 1, amorphous La₂O₃ under amorphous SiO₂; in charge −1, 5.5 Å into the amorphous SiO₂ from interface 2, amorphous La₂O₃ over amorphous SiO₂ (started beside O179)", "note": "In HSE06 these two charges are never the lowest together. In charge 0 the atoms ended in different forms in HSE06 and r²SCAN, so part of their difference is one of structure. A cell of twice the area moves HSE06's energy of charge +1 by +0.18 eV, so the values aren't converged to better than that.", "HSE06": 1.99, "HISS": 2.52, "TASK": 1.72, "r²SCAN": 1.23}]}, {"quantity": "the formation energy of charge −1, in eV, with atoms exchanged with their elements and the Fermi level at the valence edge of amorphous La₂O₃", "methods_and_checks": ["Plane-wave PAW DFT, with waves that fade out about a cutoff of 510 eV and end at 561, the one k-point (¼, ¼, ¼) and 0.01 eV of Gaussian smearing. The meta-GGA r²SCAN and the screened hybrid HSE06 each relaxed all the atoms, at a fixed lattice. Each cell is a periodic stack of 200 to 350 atoms or so, and a charge's images are corrected for in a model of layered dielectrics. Each charge has the lowest form that a search found near that site with the charge kept at the defect. Where a level lies outside the stack's gap, one of its charges is only metastable, and may lie several eV over a form that gives its carrier to the bands. A layer's band edges are calculated apart, in the same functional on a k-mesh, and lined up by the potential at its inner atoms. They are the bulk material's, and lack a thin layer's confinement, though a monolayer's are those of the lone sheet. A crystal's have r²SCAN's shift from spin–orbit coupling, which nothing else has, and a glass's lie in the tails of its bands. Against 10 measured levels of dangling bonds at Si and SiC under SiO₂, HSE06 was 0.58 eV off on average (28% of the gap). That failed our check, as it did no better between like cases than predicting no change. On Si its +1/0 levels were on average 0.31 eV too low (28%), and its 0/−1 levels 0.13 eV too high (12%). On SiC those of a C adatom over a second-layer C, which may not be the measured centre, were 2.01 eV too high (62%). Against 46 measured levels of main-group defects in bulk crystals, placed in the middle of such stacks' channels, HSE06 gave a value for 43, and was 0.13 eV off on average (7% of the gap). That missed our marks, but beat predicting no change between like cases. Against 24 measured levels of transition metals placed likewise, HSE06 was 0.18 eV off on average (13% of the gap). That passed our check. Against 9 measured levels in insulators, which are less surely assigned, HSE06 gave a value for 7, and was 0.54 eV off on average (8% of the insulator's calculated gap), mostly too low. That missed our marks, but beat predicting no change between like cases. Against 36 measured valence offsets at insulators, HSE06 was 0.73 eV off on average (36% of their size), mostly too low. That missed our marks, but beat predicting no change between like cases. HSE06's isotropic hyperfine couplings were a median of 22% from 9 measured ones. That missed our marks, but beat predicting no change between like cases."], "members": [{"member": "4.3 Å into the amorphous La₂O₃ from interface 1, amorphous La₂O₃ under amorphous SiO₂ (started beside O64)", "note": "In HSE06 these atoms have left their sites in the clean stack, by up to 1.9 Å: in charge −1, O89. The energies and levels of such a charge include that rearrangement. In HSE06's charge 0 the H is no atom or hydride, but still a proton on an anion, and each electron beyond charge +1 lies on the stack's own atoms beside it. In a cell of twice the area, charge 0 didn't stay at the defect or gave no result, so it may be bound only by the small cell.", "HSE06": 3.37, "HISS": 3.83}, {"member": "4.1 Å into the amorphous La₂O₃ from interface 1, amorphous La₂O₃ under amorphous SiO₂ (started beside O158)", "note": "In HSE06's charge 0 the H is no atom or hydride, but still a proton on an anion, and each electron beyond charge +1 lies on the stack's own atoms beside it. In a cell of twice the area, charge −1 relaxed to other bonds, which is part of its change there. In HSE06's charge +1 the atoms that have moved or rebonded reach nearly or right across the cell, so that form may need its own periodic images. ", "HSE06": 3.26, "HISS": 3.73, "r²SCAN": 2.44}, {"member": "4.1 Å into the amorphous La₂O₃ from interface 1, amorphous La₂O₃ under amorphous SiO₂ (started beside O62)", "note": "In HSE06's charge 0 the H is no atom or hydride, but still a proton on an anion, and each electron beyond charge +1 lies on the stack's own atoms beside it. In a cell of twice the area, charge −1 relaxed to other bonds, which is part of its change there.", "HSE06": 3.31, "HISS": 3.78, "r²SCAN": 2.48}, {"member": "2.4 Å into the amorphous La₂O₃ from interface 1, amorphous La₂O₃ under amorphous SiO₂ (started beside O126)", "note": "In charge 0 the atoms ended in different forms in HSE06 and r²SCAN, so part of their difference is one of structure. In HSE06's charge 0 the H is no atom or hydride, but still a proton on an anion, and each electron beyond charge +1 lies on the stack's own atoms beside it. In HSE06's charge +2 the atoms that have moved or rebonded reach nearly or right across the cell, so that form may need its own periodic images. In a cell of twice the area, charge 0 didn't stay at the defect or gave no result, so it may be bound only by the small cell.", "HISS": 3.56, "r²SCAN": 2.32}, {"member": "2.2 Å into the amorphous La₂O₃ from interface 1, amorphous La₂O₃ under amorphous SiO₂ (started beside O42)", "note": "In HSE06's charge 0 the H is no atom or hydride, but still a proton on an anion, and each electron beyond charge +1 lies on the stack's own atoms beside it."}, {"member": "0.5 Å into the amorphous La₂O₃ from interface 1, amorphous La₂O₃ under amorphous SiO₂ (started beside O45)", "note": "In HSE06's charge 0 the H is no atom or hydride, but still a proton on an anion, and each electron beyond charge +1 lies on the stack's own atoms beside it. In a cell of twice the area, charge −1 relaxed to other bonds, which is part of its change there.", "HSE06": 3.66, "HISS": 4.14, "r²SCAN": 2.93}, {"member": "2.9 Å into the amorphous SiO₂ from interface 1, amorphous La₂O₃ under amorphous SiO₂ (started beside O38)", "note": "In HSE06's charge −1 the stack has rebonded well beyond the defect, and an atom over 5 Å away has moved by over 1 Å. Its energy and levels include that rearrangement. In HSE06's charge −1 the atoms that have moved or rebonded reach nearly or right across the cell, so that form may need its own periodic images. ", "HSE06": 3.94, "HISS": 4.45, "r²SCAN": 3.23}, {"member": "5.5 Å into the amorphous SiO₂ from interface 2, amorphous La₂O₃ over amorphous SiO₂ (started beside O179)", "note": "In charge 0 the atoms ended in different forms in HSE06 and r²SCAN, so part of their difference is one of structure. A cell of twice the area moves HSE06's energy of charge +1 by +0.18 eV, so the values aren't converged to better than that.", "HSE06": 4.25, "HISS": 4.78, "r²SCAN": 3.51}]}]}